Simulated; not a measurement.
{"formula": "SrS2O6", "space_group": "R3", "property": "spin–orbit splittings at the band edges", "method": {"name": "r²SCAN with spin–orbit coupling", "program": "dft", "known_error": "In our tests on 11 semiconductors with no atom heavier than tellurium, r²SCAN's split-off energies were typically 5% under the measured ones (in Carrier and Wei, arXiv:cond-mat/0403409), while its gaps are usually too narrow, and its spin splittings have had only one test against measurement (Sakano et al., arXiv:1205.3005)."}, "notes": ["The bands, and so the gap, were made self-consistent with spin–orbit coupling, with no atom moved.", "Coordinates of k are in the reciprocal axes of the conventional cell.", "The remaining notes are on the crystal's structure and ground state.", "The gap in r²SCAN+rVV10 is typically 20 to 30% too narrow, by our tests."], "values": {"r²SCAN_gap_without_the_coupling_eV": 6.06, "r²SCAN_gap_with_the_coupling_eV": 6.06, "valence_top_at": "zone-boundary point k = (0, 0, 1.5)", "conduction_bottom_at": "Γ", "valence_spin_splitting_meV": 0, "valence_spin_splitting_coefficient_α_eV_Å": "under 0.05", "conduction_spin_splitting_meV": 0, "conduction_spin_splitting_coefficient_α_eV_Å": "under 0.05"}, "structure": {"cell": {"a": 5.883, "c": 16.484}, "sites": [["Sr", "3a", 0, 0, 0], ["S", "3a", 0, 0, 0.2676], ["S", "3a", 0, 0, 0.3981], ["O", "9b", 0.1297, 0.4009, 0.0859], ["O", "9b", 0.1393, 0.7419, 0.9128]], "relaxed_in": "r²SCAN+rVV10", "starting_structure": "a calculated one from the Alexandria database"}, "ground_state": {"method": "r²SCAN+rVV10", "program": "dft", "energy_above_hull_meV_per_atom": 138, "magnetic_order": "none"}, "notes_on_the_results": {"notes": ["Without the coupling, neither edge is a threefold level that lies clear of the other bands, so no split-off energy is given.", "Spins at the valence edge: the band's two branches lie within 1 meV of each other. Near the zone-boundary point k = (0, 0, 1.5) they have no splitting that is linear in k, or one with a coefficient under 0.05 eV Å.", "Spins at the conduction edge: the band's two branches lie within 1 meV of each other. Near Γ they have no splitting that is linear in k, or one with a coefficient under 0.05 eV Å."]}, "run_times": {"this_property": ["r²SCAN single point, 2 runs (9 atoms): 7 s (4×4×4 k-mesh) and 11 s (245 k-points) on 4 vCPUs (AMD EPYC).", "r²SCAN single point with band energies, 2 runs (9 atoms, 4×4×4 k-mesh): 9 s (bands at 28 k-points) and 11 s (bands at 81 k-points) on 4 vCPUs (AMD EPYC).", "r²SCAN+SOC single point with band energies (9 atoms, 4×4×4 k-mesh, with a search for the band edges over many further k-points): 9 s on 16 vCPUs (AMD EPYC).", "Together these used 4.9 vCPU-minutes."]}}